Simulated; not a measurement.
{"formula": "LiHgSnI3", "space_group": "P2_1/m", "property": "electric field gradients and quadrupole couplings", "method": {"name": "r²SCAN+rVV10", "program": "dft", "known_error": "These runs use's own PAW data, which differ from the ground state's."}, "notes": ["The gradients are for atoms at rest. Vzz is the tensor's principal value of largest size. A coupling is the size of eQVzz/h, for the isotope's tabulated quadrupole moment Q (Stone, IAEA, INDC(NDS)-0833, 2021). A site's number counts its element's sites in the structure's order.", "Spin–orbit coupling is left out, which can move the gradients at and beside Hg, Sn and I. In our tests it moved some heavy elements' by next to nothing, and Bi's in Bi₂Se₃ by over half.", "We haven't compared a gradient at Hg with measurement, so the known error doesn't cover it.", "The remaining notes are on the crystal's structure and ground state.", "The gap of a halide in r²SCAN+rVV10 is typically 25 to 35% too narrow, by our tests.", "With spin–orbit coupling a gap in r²SCAN+rVV10 is usually too narrow, so it needn't be nearer the real one than the gap without."], "caution": "The crystal's structure or ground state is in some doubt; see the notes after the results.", "values": {"sites": {"Li": {"Vzz_1e21_V_per_m2": 0.031, "asymmetry": 0.53, "isotope": "7Li", "quadrupole_coupling_size_MHz": 0.03, "highest_NQR_line_MHz": 0.016}, "Hg": {"Vzz_1e21_V_per_m2": -1.55, "asymmetry": 0.68, "Vzz_axis": "at 79° to its shortest bond (to Li)", "isotope": "201Hg", "quadrupole_coupling_size_MHz": 14.5, "highest_NQR_line_MHz": 7.78}, "Sn": {"Vzz_1e21_V_per_m2": 2.32, "asymmetry": 0.27}, "I1": {"Vzz_1e21_V_per_m2": -17.1, "asymmetry": 0.15, "isotope": "127I", "quadrupole_coupling_size_MHz": 285, "highest_NQR_line_MHz": 85.0}, "I2": {"Vzz_1e21_V_per_m2": 6.91, "asymmetry": 0.5, "isotope": "127I", "quadrupole_coupling_size_MHz": 115, "highest_NQR_line_MHz": 33.0}, "I3": {"Vzz_1e21_V_per_m2": 19.1, "asymmetry": 0.2, "isotope": "127I", "quadrupole_coupling_size_MHz": 317, "highest_NQR_line_MHz": 94.3}}}, "structure": {"cell": {"a": 9.629, "b": 4.484, "c": 10.613, "beta": 100.2}, "sites": [["Li", "2e", 0.0418, 0.25, 0.1344], ["Hg", "2e", 0.1671, 0.25, 0.7744], ["Sn", "2e", 0.6649, 0.25, 0.6303], ["I", "2e", 0.12, 0.25, 0.4035], ["I", "2e", 0.5657, 0.25, 0.33], ["I", "2e", 0.8021, 0.25, 0.9294]], "relaxed_in": "r²SCAN+rVV10", "starting_structure": "a calculated one from the Alexandria database"}, "ground_state": {"method": "r²SCAN+rVV10", "program": "dft", "energy_above_hull_meV_per_atom": 82, "magnetic_order": "none"}, "notes_on_the_results": {"notes": ["The remaining notes are on the crystal's structure and ground state.", "The crystal's relaxation moved far from the starting structure."]}, "run_times": {"this_property": ["r²SCAN+rVV10 single point with electric field gradients (12 atoms, 90 k-points): 21 s on 4 vCPUs (Intel Xeon)."]}}